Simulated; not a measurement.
{"formula": "La4Zn3Sn", "space_group": "R-3m", "property": "optical response and colour of a metal", "method": {"name": "r²SCAN", "program": "dft", "known_error": "In our tests on 21 metals, its reflectance near 633 nm missed the measured one by 4 percentage points in the median, but by 19 to 28 in copper, TiN and AuAl₂, and in an earlier test by 38 in VN."}, "notes": ["The spectrum is that of independent particles, without local fields or spin–orbit coupling. The free electrons' damping isn't calculated, but taken as 0.1 eV. The transitions between bands are smeared by 0.1 eV, and their lifetimes, which would smooth peaks and dips, are left out.", "A reflectance is a flat surface's at normal incidence, and the colour is that of its mirror reflection in daylight. They and ε are means over polarisations. The film is free-standing and has that mean ε, and the sunlight is AM1.5G. The sphere is far smaller than the wavelength, and a value for a range is a mean over photon energy.", "r²SCAN misplaces the f levels of La, so the transitions from or to them are unreliable.", "The lowest plasmon is taken as the first energy at which ε₁ rises through zero with an ε₂ under 2, or under 5 if that zero is sharp. The strongest peak of energy loss can lie far higher. Over 8 eV ε₁ often grazes zero, so the plasmon can be many eV wide, and another zero could have counted. Its energy hasn't been tested against measurement."], "values": {"unscreened_plasma_energy_of_free_electrons_eV": 2.95, "least_unscreened_plasma_energy_over_polarisations_eV": 2.52, "polarisation_of_plasmon_and_onset": "across c", "lowest_plasmon_eV": 11.86, "interband_onset_eV": null, "reflectance_percent": {"450 nm": 57, "550 nm": 57, "633 nm": 57, "650 nm": 57}, "permittivity_at_633_nm": {"ε1": -2.9, "ε2": 21}, "interband_ε2": {"0.5 eV": 35, "0.75 eV": 37, "1 eV": 40, "1.25 eV": 36, "1.5 eV": 27, "2 eV": 21, "3 eV": 9.9, "5 eV": 7.1}, "plasmonic_quality_−ε1/ε2_at_633_nm": 0.14, "colour_CIELAB": {"L*": 80, "a*": 0, "b*": 0, "C*": 0}, "sunlight_absorbed_by_an_opaque_piece_percent": 41, "daylight_through_a_10_nm_film_percent": 23, "width_of_hyperbolic_range_eV": 0.0, "absorption_of_a_small_sphere_in_water_um2_per_um3": {"400 to 700 nm": 18, "700 to 1350 nm": 4.8}, "mean_interband_ε2_from_800_to_2500_nm": 36}, "structure": {"cell": {"a": 5.373, "c": 26.734}, "sites": [["La", "6c", 0, 0, 0.121], ["La", "6c", 0, 0, 0.3704], ["Zn", "3a", 0, 0, 0], ["Zn", "6c", 0, 0, 0.2537], ["Sn", "3b", 0, 0, 0.5]], "relaxed_in": "r²SCAN", "starting_structure": "a calculated one from the Alexandria database"}, "ground_state": {"method": "r²SCAN", "program": "dft", "energy_above_hull_meV_per_atom": 53, "magnetic_order": "none"}, "notes_on_the_results": {"notes": ["The free electrons' plasma energy is 2.95 eV (3.1 across c and 2.5 along c). The plasmon is given for light polarised across c, where the crystal conducts best. That polarisation's ε₁ first rises through zero at 0.63 eV, but with an ε₂ of 35 that is too damped to count as a plasmon. The lowest zero that is sharp, or has little loss, is the plasmon at 11.86 eV.", "Up to 8 eV, the mean ε₂ of the transitions between bands has a local peak of 7.3 at 5.2 eV. For light polarised across c, the ε₂ of the transitions between bands is already over 1 at 0.3 eV, the lowest energy that is looked at, so no onset is given. A clear window, in which it stays under 1 just above the plasmon, is looked for only where the plasmon lies under 5 eV.", "At 633 nm, depending on the polarisation, it reflects 55% across c and 61% along c, a contrast of 5 points by the unrounded values.", "Between 0.5 and 5 eV, a small sphere of it in water absorbs with its most prominent peak at 4.05 eV, where its cross-section for each volume is 75 μm² per μm³ and ε is −2.2 + 5.4i for the polarisation that absorbs most. The sphere's plasmon needs ε₁ near −3.5 and a small ε₂.", "From 1.19 eV to 1.46 eV, ε₁ is negative for one polarisation and positive for another, and that is the widest of several such stretches. But to count as hyperbolic it has to be larger in size than ε₂ in both, and no such range is 0.05 eV wide. Within that stretch it comes nearest at 1.36 eV, where ε is −5.1 + 33i across c and 1.7 + 32i along c."]}, "run_times": {"this_property": ["r²SCAN single point with independent-particle optics (8 atoms, 256 k-points, 158 bands, k·p interpolation between the k-points): 1.9 min on 4 vCPUs (AMD EPYC)."]}}